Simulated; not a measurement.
{"formula": "AuSe4S2Cl2", "space_group": "P-1", "property": "magnetic ground state among collinear orders", "method": {"name": "r²SCAN+rVV10", "program": "dft", "known_error": "On insulators without a U in our tests, it told rightly whether a magnet has a net moment or is an antiferromagnet in 124 of 135, missed measured ordered moments by 0.4 μB on average, and gave an order to 9 of 22 that really have none. Its competing phases and elements may have used any of our builds. Put on one zero, their energies agreed within 0.13 meV per atom in nine of ten, but about one magnetic run in fifty ended in another state."}, "notes": ["The moments are spins alone, and a site's is that within a sphere whose radius is about 0.4 of its atom's shortest bond.", "A label such as Se2 counts that element's sites, in the structure's order.", "The values with spin–orbit coupling rest on a further run, with no atom moved and the spins started along c. All the others leave it out.", "Without a U, the gap in r²SCAN+rVV10 of a compound with moments on an open d shell can be several times too narrow."], "caution": "Some of these results are doubtful; see the notes after them.", "structure": {"cell": {"a": 4.227, "b": 7.592, "c": 7.885, "alpha": 67.12, "beta": 81.92, "gamma": 85.85}, "sites": [["Au", "1a", 0, 0, 0], ["Se", "2i", 0.1467, 0.2356, 0.4726], ["Se", "2i", 0.198, 0.7232, 0.2748], ["S", "2i", -0.0305, 0.4809, 0.2449], ["Cl", "2i", 0.4035, 0.8829, 0.8136]], "relaxed_in": "r²SCAN+rVV10", "starting_structure": "a calculated one, made by putting other elements into a structure from the Materials Project or the Crystallography Open Database and relaxing it with the learned potential PET-OMat"}, "values": {"magnetic_order": "antiferromagnetic", "kind_of_order_is_decided_in_this_method": true, "net_moment_μB_per_formula_unit": 0.0, "site_moments_μB": {"Au": [0.32, -0.32], "Se2": [0.08, -0.08], "Cl": [0.1, -0.1]}, "with_spin_orbit": {"sizes_of_spin_moments_μB": {"Au": 0.32}}, "without_it_on_the_same_k_points": {"sizes_of_spin_moments_μB": {"Au": 0.32}}, "list_of_orders": [{"order": "the ground state's order (spins opposed in all of the Au–Au pairs at 4.23 Å, none at 7.60 Å and all at 7.88 Å)", "energy_meV_per_magnetic_atom": -10.2}, {"order": "spins opposed in none of the Au–Au pairs at 4.23 Å, all at 7.60 Å and none at 7.88 Å", "energy_meV_per_magnetic_atom": -8.0}, {"order": "spins opposed in all of the Au–Au pairs at 4.23 Å, all at 7.60 Å and none at 7.88 Å", "energy_meV_per_magnetic_atom": -3.6}, {"order": "spins opposed in none of the Au–Au pairs at 4.23 Å, none at 7.60 Å and all at 7.88 Å", "energy_meV_per_magnetic_atom": -2.7}, {"order": "parallel spins", "energy_meV_per_magnetic_atom": 0}]}, "ground_state": {"method": "r²SCAN+rVV10", "program": "dft", "energy_above_hull_meV_per_atom": 67}, "notes_on_the_results": {"notes": ["By their coarse meshes of k-points, the list's energies can be several meV off.", "Spins are opposed in all of the Au–Au pairs at 4.23 Å. The spins form alternating (101) layers, 3.8 Å apart.", "This is the lowest state found from 13 collinear starts. The list's distances and energies, per Au, are from rougher runs with fewer k-points, on the structure relaxed from parallel spins. With the two compared states relaxed and with the full k-points, this state lies 9.4 meV per Au below parallel spins. The list leaves out further states, from −2.1 up."]}}